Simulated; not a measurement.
{"formula": "SrRuO3", "space_group": "R-3c", "property": "dilute substitutional solute", "of": {"solute": "Te"}, "method": {"name": "r²SCAN supercell, relaxed in a fixed cell and corrected for its strain", "program": "dft", "known_error": "In pure non-magnetic metals, plain r²SCAN missed 22 measured heats of solution by 0.13 eV on average and up to 0.5, 32 changes of volume by 0.6 Å³ and up to 3.8, with transition metals' the worst, and 18 bindings with a vacancy by 0.07 eV and up to 0.2, and all three heats at saturation were 0.3 to 0.7 eV too high; no compound was checked; no magnet was checked in this functional."}, "notes": ["One atom of Te took the place of one of Ru or Sr or O in a ferromagnetic supercell of 60 atoms that repeats every 9.5 Å, and the atoms were relaxed in the fixed cell. Each of three unlike sites was calculated.", "The remaining notes are on the crystal's structure and ground state.", "Without a U, r²SCAN can turn an insulating oxide or halide with moments into a metal.", "r²SCAN can give a metal moments that are too large, or that the real one lacks, and can choose the wrong order."], "caution": "The crystal's structure or ground state is in some doubt; see the notes after the results.", "structure": {"cell": {"a": 5.598, "c": 13.414}, "sites": [["Sr", "6a", 0, 0, 0.25], ["Ru", "6b", 0, 0, 0], ["O", "18e", 0.447, 0, 0.25]], "relaxed_in": "r²SCAN", "starting_structure": "a calculated one from the Open Quantum Materials Database"}, "values": {"replaces": "Ru", "heat_of_solution_from_its_element_eV": -0.05, "chemical_potential_of_the_replaced_atom_for_that_heat_from_its_element_eV": -1.2, "heat_of_solution_at_saturation_eV": 1.46, "change_of_volume_Å3_per_solute_atom": 5.8}, "ground_state": {"method": "r²SCAN", "program": "dft", "energy_above_hull_meV_per_atom": 0, "magnetic_order": "ferromagnetic"}, "notes_on_the_results": {"notes": ["Its heat of solution on Ru is −0.05 eV, counted from trigonal Te (space group P3_121), so dissolving it gives off heat. That is for the growth of the host that favours the solute most, with a chemical potential, counted from the element at 0 K, of −1.20 eV for Ru, in equilibrium with solid Sr₅Ru₄O₁₅ (structure by analogy). The heat would be 1.61 eV on Sr and 5.72 eV on O, in the growth that favours each. So those differences needn't be site preferences. The Te prefers the site of Ru to that of Sr by 1.66 eV where the host is grown poorest in Ru or Sr, and the site of Ru to that of Sr by 1.57 eV where it is poorest in O. At saturation the heat on Ru is 1.46 eV, with chemical potentials, counted from the elements at 0 K, of −0.50 eV for Te and −0.19 eV for Ru, in equilibrium with solid RuO₂ from the Materials Project, solid RuTe₂ from the Materials Project and solid Sr₃TeO₆ from the Materials Project. The higher the heat at saturation, the less dissolves.", "With the Te on Ru, relaxing moves the nearest atoms: 6 O by 0.06 Å inwards. The Te stays on the site, and as nearest neighbours has 6 O at 1.93 Å. By the cell's stress and the host's bulk modulus, each atom of Te would swell the crystal by 5.8 Å³, or 48% of a mean atom's volume. For the fixed cell's strain, 0.02 eV has been taken off its energy there. The Te has next to no moment. It changes the crystal's net moment by −4.00 μB.", "On Sr the Te would change the volume by +4.7 Å³, ends 0.69 Å off the site, and has 5 O at 2.09 to 2.14 Å. On O it would change the volume by +27.2 Å³, ends 0.56 Å off the site, and has 2 Ru at 2.38 Å and 1 Sr at 2.75 Å.", "No site between the atoms was calculated. Each cell was relaxed again after the Te had been pushed 0.3 Å off its place, so that no symmetry could hold it. That relaxation gained 0.09 eV for the lone Te on O, but a later run or check failed there, so the results above leave that out. A lower form may still have been missed. Zero-point motion and the entropy of vibrations are left out.", "The remaining notes are on the crystal's structure and ground state.", "The Ru ions lie on a symmetry axis and, by a rough count from the net moment, may have their d level partly filled, and no run started from a Jahn–Teller distortion that alternates from ion to ion. So r²SCAN could have missed a gap that needs such a distortion, or an order of the orbitals or charges.", "The ground state leaves out spin–orbit coupling, which is strong on Ru, and can change or remove the moments, and with them the order and any gap."]}, "run_times": {"this_property": ["Choice of a supercell: 2 s on 16 vCPUs (AMD EPYC).", "r²SCAN single point, 7 runs (spin-polarised): from 17 s (10 atoms, 1,296 k-points) to 6.1 min (60 atoms, 6×6×6 k-mesh) on 16 vCPUs, summing to 22 min.", "r²SCAN relaxation in a fixed cell, 10 runs (60 atoms, 3×3×3 k-mesh, spin-polarised): from 60 s (5 steps) to 3.1 min (11 steps) on 16 vCPUs, summing to 18 min.", "Together these used 11 vCPU-hours.", "Its runs, timed or not, include those on the perfect crystal, but not any shared ones behind its elements' energies and its competing phases."]}}